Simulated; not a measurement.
{"formula": "Ta12MoO33", "space_group": "C2", "property": "electric field gradients and quadrupole couplings", "method": {"name": "r²SCAN", "program": "dft", "known_error": "In our tests on 74 crystals, 83 quadrupole couplings of various elements lay typically 10% from the measured ones, and within 25% four times in five, though small ones can be far off."}, "notes": ["The gradients are for atoms at rest. Vzz is the tensor's principal value of largest size. A coupling is the size of eQVzz/h, for the isotope's tabulated quadrupole moment Q (Stone, IAEA, INDC(NDS)-0833, 2021). A site's number counts its element's sites in the structure's order.", "Spin–orbit coupling is left out, which can move the gradients at and beside Ta. In our tests it moved some heavy elements' by next to nothing, and Bi's in Bi₂Se₃ by over half.", "The remaining notes are on the crystal's structure and ground state.", "The gap in r²SCAN is typically 20 to 30% too narrow, by our tests."], "caution": "Some of these results are doubtful; see the notes after them.", "structure": {"cell": {"a": 22.381, "b": 3.821, "c": 17.799, "beta": 123.43}, "sites": [["Ta", "4c", 0.035, 0.0015, 0.2862], ["Ta", "4c", 0.0831, 0, 0.6192], ["Ta", "4c", 0.1305, 0.504, 0.2322], ["Ta", "4c", 0.1337, 0.9953, 0.955], ["Ta", "4c", 0.2016, 0.0007, 0.5263], ["Ta", "4c", 0.2474, 0.4982, 0.1372], ["Mo", "2a", 0, 0.2481, 0], ["O", "2b", 0, -0.0002, 0.5], ["O", "4c", 0.0241, 0.0008, 0.6738], ["O", "4c", 0.0337, 0.5005, 0.0982], ["O", "4c", 0.049, -0.0001, 0.8442], ["O", "4c", 0.0504, 0.5015, 0.2696], ["O", "4c", 0.0719, 0.999, 0.0135], ["O", "4c", 0.0898, 0.5, 0.6311], ["O", "4c", 0.1058, 0.002, 0.2307], ["O", "4c", 0.1225, 0.0011, 0.4029], ["O", "4c", 0.1472, 0.0004, 0.5739], ["O", "4c", 0.1492, 0.4976, 0.9905], ["O", "4c", 0.1751, -0.0009, 0.7498], ["O", "4c", 0.1786, 0.4992, 0.1748], ["O", "4c", 0.1969, -0.0015, 0.9183], ["O", "4c", 0.2074, 0.501, 0.3491], ["O", "4c", 0.2218, 0.5008, 0.5189], ["O", "4c", 0.2233, -0.0019, 0.1013]], "relaxed_in": "r²SCAN", "starting_structure": "a calculated one from the Materials Project"}, "values": {"sites": {"Ta1": {"Vzz_1e21_V_per_m2": -17.2, "asymmetry": 0.11, "isotope": "181Ta", "quadrupole_coupling_size_MHz": 1319, "highest_NQR_line_MHz": 282}, "Ta2": {"Vzz_1e21_V_per_m2": -33.2, "asymmetry": 0.38, "isotope": "181Ta", "quadrupole_coupling_size_MHz": 2549, "highest_NQR_line_MHz": 538}, "Ta3": {"Vzz_1e21_V_per_m2": -10.0, "asymmetry": 0.52, "isotope": "181Ta", "quadrupole_coupling_size_MHz": 770, "highest_NQR_line_MHz": 160}, "Ta4": {"Vzz_1e21_V_per_m2": -8.12, "asymmetry": 0.79, "isotope": "181Ta", "quadrupole_coupling_size_MHz": 622, "highest_NQR_line_MHz": 124}, "Ta5": {"Vzz_1e21_V_per_m2": -16.3, "asymmetry": 0.05, "isotope": "181Ta", "quadrupole_coupling_size_MHz": 1250, "highest_NQR_line_MHz": 268}, "Ta6": {"Vzz_1e21_V_per_m2": -10.7, "asymmetry": 0.18, "isotope": "181Ta", "quadrupole_coupling_size_MHz": 820, "highest_NQR_line_MHz": 175}, "Mo": {"Vzz_1e21_V_per_m2": 7.4, "asymmetry": 0.21, "isotope": "95Mo", "quadrupole_coupling_size_MHz": 3.94, "highest_NQR_line_MHz": 1.17}, "O1": {"Vzz_1e21_V_per_m2": -2.25, "asymmetry": 0.6, "Vzz_axis": "along b", "isotope": "17O", "quadrupole_coupling_size_MHz": 1.39, "highest_NQR_line_MHz": 0.394}, "O2": {"Vzz_1e21_V_per_m2": -1.94, "asymmetry": 0.54, "Vzz_axis": "at 88° to its shortest bond (to Ta)", "isotope": "17O", "quadrupole_coupling_size_MHz": 1.2, "highest_NQR_line_MHz": 0.343}, "O3": {"Vzz_1e21_V_per_m2": 3.52, "asymmetry": 0.15, "Vzz_axis": "at 15° to its shortest bond (to Mo)", "isotope": "17O", "quadrupole_coupling_size_MHz": 2.18, "highest_NQR_line_MHz": 0.652}, "O4": {"Vzz_1e21_V_per_m2": -2.36, "asymmetry": 0.39, "Vzz_axis": "at 86° to its shortest bond (to Ta)", "isotope": "17O", "quadrupole_coupling_size_MHz": 1.46, "highest_NQR_line_MHz": 0.426}, "O5": {"Vzz_1e21_V_per_m2": -4.14, "asymmetry": 0.79, "Vzz_axis": "at 87° to its shortest bond (to Ta)", "isotope": "17O", "quadrupole_coupling_size_MHz": 2.56, "highest_NQR_line_MHz": 0.702}, "O6": {"Vzz_1e21_V_per_m2": 3.73, "asymmetry": 0.13, "Vzz_axis": "at 16° to its shortest bond (to Mo)", "isotope": "17O", "quadrupole_coupling_size_MHz": 2.31, "highest_NQR_line_MHz": 0.689}, "O7": {"Vzz_1e21_V_per_m2": -1.47, "asymmetry": 0.14, "Vzz_axis": "at 84° to its shortest bond (to Ta)", "isotope": "17O", "quadrupole_coupling_size_MHz": 0.908, "highest_NQR_line_MHz": 0.271}, "O8": {"Vzz_1e21_V_per_m2": -4.08, "asymmetry": 0.91, "Vzz_axis": "at 83° to its shortest bond (to Ta)", "isotope": "17O", "quadrupole_coupling_size_MHz": 2.52, "highest_NQR_line_MHz": 0.677}, "O9": {"Vzz_1e21_V_per_m2": 1.78, "asymmetry": 0.85, "Vzz_axis": "towards a neighbouring Ta", "isotope": "17O", "quadrupole_coupling_size_MHz": 1.1, "highest_NQR_line_MHz": 0.299}, "O10": {"Vzz_1e21_V_per_m2": -2.06, "asymmetry": 0.64, "Vzz_axis": "at 88° to its shortest bond (to Ta)", "isotope": "17O", "quadrupole_coupling_size_MHz": 1.27, "highest_NQR_line_MHz": 0.358}, "O11": {"Vzz_1e21_V_per_m2": 3.79, "asymmetry": 0.9, "Vzz_axis": "along b", "isotope": "17O", "quadrupole_coupling_size_MHz": 2.35, "highest_NQR_line_MHz": 0.631}, "O12": {"Vzz_1e21_V_per_m2": -1.05, "asymmetry": 0.51, "Vzz_axis": "at 90° to its shortest bond (to Ta)", "isotope": "17O", "quadrupole_coupling_size_MHz": 0.653, "highest_NQR_line_MHz": 0.187}, "O13": {"Vzz_1e21_V_per_m2": -2.99, "asymmetry": 0.33, "Vzz_axis": "at 85° to its shortest bond (to Ta)", "isotope": "17O", "quadrupole_coupling_size_MHz": 1.85, "highest_NQR_line_MHz": 0.544}, "O14": {"Vzz_1e21_V_per_m2": 2.0, "asymmetry": 0.75, "Vzz_axis": "towards a neighbouring Ta", "isotope": "17O", "quadrupole_coupling_size_MHz": 1.24, "highest_NQR_line_MHz": 0.342}, "O15": {"Vzz_1e21_V_per_m2": 1.48, "asymmetry": 0.69, "Vzz_axis": "towards a neighbouring Ta", "isotope": "17O", "quadrupole_coupling_size_MHz": 0.916, "highest_NQR_line_MHz": 0.255}, "O16": {"Vzz_1e21_V_per_m2": -3.97, "asymmetry": 0.91, "Vzz_axis": "at 88° to its shortest bond (to Ta)", "isotope": "17O", "quadrupole_coupling_size_MHz": 2.46, "highest_NQR_line_MHz": 0.66}, "O17": {"Vzz_1e21_V_per_m2": -3.54, "asymmetry": 0.95, "Vzz_axis": "at 89° to its shortest bond (to Ta)", "isotope": "17O", "quadrupole_coupling_size_MHz": 2.19, "highest_NQR_line_MHz": 0.585}}}, "ground_state": {"method": "r²SCAN", "program": "dft", "energy_above_hull_meV_per_atom": 0, "magnetic_order": "none"}, "notes_on_the_results": {"notes": ["By Löwdin's projections, O16's p orbital along the axis of Vzz holds 1.72 electrons, and the two across it 1.64 each on average; O5's p orbital along the axis of Vzz holds 1.72 electrons, and the two across it 1.64 each on average; O8's p orbital along the axis of Vzz holds 1.73 electrons, and the two across it 1.64 each on average. These counts move charge from anions to cations, so they compare only between sites with like neighbours, and to about 0.03 electron. In our tests an imbalance of under 0.2 electron followed the gradient poorly.", "Where the asymmetry is near 1, Vzz's sign and axis say little."]}, "run_times": {"this_property": ["r²SCAN single point with electric field gradients (46 atoms, 80 k-points): 43 s on 16 vCPUs (AMD EPYC).", "r²SCAN single point (46 atoms, 80 k-points): 61 s on 16 vCPUs (AMD EPYC).", "Together these used 28 vCPU-minutes."]}}